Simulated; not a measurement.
{"formula": "Sc2Fe2Ga", "space_group": "Immm", "property": "relaxed structure and formation energy", "method": {"name": "r²SCAN", "program": "dft", "known_error": "On magnetic metals in our tests, it missed measured formation enthalpies by 0.08 eV per atom and volumes by 2% on average. Its competing phases and elements may have used any of our builds. Put on one zero, their energies agreed within 0.13 meV per atom in nine of ten, but about one magnetic run in fifty ended in another state."}, "notes": ["A learned potential took the relaxation's first steps, and DFT finished it. No distortion of lower symmetry was looked for, except any that an order of spins or orbitals brings, so the crystal may be unstable against one.", "The hull is built from a list of measured and predicted phases of these elements, in the same method. Most of those were relaxed by a learned potential and then loosely by DFT, which in a few left the potential's cell as it was.", "In our tests the cohesive energies of 22 transition metals missed by 0.4 eV per atom on average, and a compound carries its elements' errors in proportion.", "The states at the Fermi level are averaged over about 0.1 eV.", "The formation energy is relative to hcp Sc (ferromagnetic in r²SCAN, unlike the real metal; the moments lower that metal by about 40 meV per Sc atom), ferromagnetic bcc Fe and α-Ga.", "Our list of phases has no other structure of this formula, so none was compared.", "r²SCAN puts the magnetic metals Cr, Fe and Co too low in energy beside many of their compounds, so one that has been made can seem unstable, most of all where that element is among its competing phases. In our tests, the formation energies of CoSb, Co₂P, Zr₂Co, HfCo₂, FeGe, FeSi and Cr₃Si lay about 0.1 to 0.2 eV per atom above measured ones, but those of Pt's alloys with Cr or Fe (CrPt₃, FePt, FePt₃ and Fe₃Pt) lay about as far below.", "r²SCAN can give a metal moments that are too large, or that the real one lacks, and can choose the wrong order."], "structure": {"cell": {"a": 4.157, "b": 5.084, "c": 7.907}, "sites": [["Sc", "4i", 0, 0, 0.3059], ["Fe", "4g", 0, 0.2662, 0], ["Ga", "2b", 0, 0.5, 0.5]], "relaxed_in": "r²SCAN", "before_relaxation": {"source": "a calculated one from the Alexandria database", "space_group": "Immm", "cell": {"a": 4.024, "b": 5.142, "c": 7.792}, "sites": [["Sc", "4i", 0, 0, 0.2974], ["Fe", "4g", 0, 0.2827, 0], ["Ga", "2b", 0, 0.5, 0.5]]}}, "values": {"formation_energy_eV_per_atom": -0.192, "energy_above_hull_meV_per_atom": 180, "cohesive_energy_eV_per_atom": 4.24, "band_gap_eV": 0.0, "states_at_fermi_level_per_eV_per_atom": 0.64, "unenhanced_sommerfeld_coefficient_mJ_per_K2_per_mol_of_atoms": 1.51, "density_g_per_cm3": 5.39, "volume_Å3_per_atom": 16.71, "magnetic_order": "antiferromagnetic", "kind_of_order_is_decided_in_this_method": true, "net_moment_μB_per_formula_unit": 0.0, "dimensions_of_bonding": 3, "is_polar": false, "nearest_neighbours_Å": {"Fe–Fe": 2.38, "Fe–Ga": 2.48, "Sc–Fe": 2.77}, "neighbours": {"Sc": "6 Fe (2 at 2.77 and 4 at 2.84 Å), 4 Ga (2 at 2.97 and 2 at 3.19 Å) and 5 Sc (1 at 3.07 and 4 at 3.40 Å)", "Fe": "2 Fe at 2.38 and 2.71 Å, 2 Ga at 2.48 Å and 6 Sc (2 at 2.77 and 4 at 2.84 Å)", "Ga": "4 Fe at 2.48 Å and 8 Sc (4 at 2.97 and 4 at 3.19 Å) [distorted icosahedron]"}, "lowest_mixture_of_other_formulas": [{"formula": "Sc6Fe23", "space_group": "Fm-3m", "share_of_atoms": 0.504, "formation_energy_eV_per_atom": -0.105, "structure_is_by_analogy": true}, {"formula": "Sc3Ga2", "space_group": "I4/mcm", "share_of_atoms": 0.478, "formation_energy_eV_per_atom": -0.643, "structure_is_from": "the Materials Project"}, {"formula": "ScGa", "space_group": "Cmcm", "share_of_atoms": 0.017, "formation_energy_eV_per_atom": -0.683, "structure_is_from": "the Materials Project"}], "energy_above_that_mixture_meV_per_atom": 180}, "run_times": {"relaxation_and_ground_state": ["The learned potential PET-OMat, first guess at the structure, which DFT may not use (5 atoms): 8 s on 4 vCPUs (AMD EPYC).", "r²SCAN single point, 10 runs: from 6 s (5 atoms, 576 k-points, light settings) to 47 s (5 atoms, 1,080 k-points, spin-polarised) on 4 vCPUs, summing to 3.7 min.", "r²SCAN single point, 8 runs (10 atoms, spin-polarised): from 7 s to 25 s (both of those: 288 k-points, light settings) on 16 vCPUs, summing to 1.8 min.", "r²SCAN relaxation, 4 runs (spin-polarised): from 11 s (5 atoms, 576 k-points, 8 steps) to 39 s (5 atoms, 1,080 k-points, 5 steps) on 16 vCPUs, summing to 93 s.", "r²SCAN single point, 3 runs (5 atoms, spin-polarised, light settings): from 22 s (576 k-points) to 50 s (480 k-points) on 4 vCPUs, summing to 2.0 min.", "r²SCAN single point with band energies (10 atoms, 540 k-points, bands at 240 k-points, spin-polarised): 31 s on 16 vCPUs (Intel Xeon).", "Together these used 85 vCPU-minutes."]}}